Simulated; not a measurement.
{"formula": "CaCuO2", "space_group": "P2_1/m", "property": "a calculation that gave no result", "of": {"calculation": "magnetocrystalline anisotropy", "settings": {"functional": "r2SCAN", "self-consistent": false}}, "method": {"name": "magnetocrystalline anisotropy, for the crystal as relaxed in r²SCAN+U (U = 3 eV on Cu)", "program": "dft"}, "notes": ["The remaining notes are on the crystal's structure and ground state.", "In our tests on ten oxides and oxychlorides of divalent Cu, the gap in r²SCAN with a U missed measured ones by 0.4 eV on average, and was from 1.0 too narrow to 0.4 too wide.", "r²SCAN+U can choose the wrong magnetic order, or give one to a crystal that really has none."], "caution": "The crystal's structure or ground state is in some doubt; see the notes after the results.", "structure": {"cell": {"a": 3.441, "b": 4.442, "c": 6.608, "beta": 103.06}, "sites": [["Ca", "2e", 0.2444, 0.25, 0.3591], ["Cu", "2e", 0.2781, 0.25, 0.869], ["O", "2e", 0.6642, 0.25, 0.1185], ["O", "2e", 0.8592, 0.25, 0.6265]], "relaxed_in": "r²SCAN+U (U = 3 eV on Cu)", "starting_structure": "a calculated one from the Open Quantum Materials Database"}, "ground_state": {"method": "r²SCAN+U", "program": "dft", "energy_above_hull_meV_per_atom": 83, "magnetic_order": "antiferromagnetic"}, "notes_on_the_results": {"notes": ["The anisotropy is not settled, since second variation couldn't be solved, and self-consistent runs alone aren't made for an order of so low a symmetry. The finest k-mesh has 63 points, with a smearing of 0.05 eV.", "The remaining notes are on the crystal's structure and ground state.", "Another structure of this formula, one from the Materials Project in space group P4/mmm, lies 71 meV per atom below the crystal.", "In its magnetic order, a distortion strains the crystal by up to 0.2% and shifts atoms by up to 0.03 Å, which is averaged out in the structure that is given."]}, "run_times": {"this_calculation": ["r²SCAN single point with force-theorem magnetic anisotropy, stopped by an error (16 atoms, 63 k-points, spin-polarised): 46 s on 16 vCPUs (Intel Xeon).", "r²SCAN single point (16 atoms, 63 k-points, spin-polarised): 18 s on 16 vCPUs (Intel Xeon).", "pymatgen, Ewald sums of magnetic dipoles: 1 s on 4 vCPUs (AMD EPYC).", "Together these used 17 vCPU-minutes."]}}